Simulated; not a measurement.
{"formula": "AgSnTe3", "space_group": "C2/m", "property": "relaxed structure and formation energy", "method": {"name": "r²SCAN+rVV10", "program": "dft"}, "notes": ["The values with spin–orbit coupling rest on a further run, with no atom moved. All the others leave it out.", "The hull is built from a list of measured and predicted phases of these elements, in the same method. Most of those were relaxed by a learned potential and then loosely by DFT, which in a few left the potential's cell as it was.", "In our tests the cohesive energies of 22 transition metals missed by 0.4 eV per atom on average, and a compound carries its elements' errors in proportion.", "The states at the Fermi level are averaged over about 0.1 eV.", "A label such as Te1 counts that element's sites, in the structure's order.", "The formation energy is relative to fcc Ag, grey Sn and trigonal Te.", "Our list of phases has no other structure of this formula, so none was compared.", "r²SCAN+rVV10 puts Cu's and Ag's filled d levels too high, so such a compound's gap is typically 0.6 to 1.1 eV too narrow, and can close."], "structure": {"cell": {"a": 19.724, "b": 4.407, "c": 7.307, "beta": 94.06}, "sites": [["Ag", "4i", 0.2173, 0, 0.4151], ["Sn", "4i", 0.3944, 0, 0.1507], ["Te", "4i", 0.0002, 0, 0.8087], ["Te", "4i", 0.1988, 0, 0.0228], ["Te", "4i", 0.3641, 0, 0.5199]], "relaxed_in": "r²SCAN+rVV10", "before_relaxation": {"source": "a calculated one from the Alexandria database", "space_group": "C2/m", "cell": {"a": 21.108, "b": 4.463, "c": 7.437, "beta": 91.7}, "sites": [["Ag", "4i", 0.2178, 0, 0.42], ["Sn", "4i", 0.384, 0, 0.1326], ["Te", "4i", 0.0174, 0, 0.8204], ["Te", "4i", 0.2029, 0, 0.0321], ["Te", "4i", 0.3575, 0, 0.505]]}}, "values": {"formation_energy_eV_per_atom": -0.073, "energy_above_hull_meV_per_atom": 93, "cohesive_energy_eV_per_atom": 2.9, "band_gap_eV": 0.0, "states_at_fermi_level_per_eV_per_atom": 0.16, "unenhanced_sommerfeld_coefficient_mJ_per_K2_per_mol_of_atoms": 0.37, "density_g_per_cm3": 6.39, "volume_Å3_per_atom": 31.68, "magnetic_order": "none", "formation_energy_with_spin_orbit_eV_per_atom": -0.072, "band_gap_with_spin_orbit_eV": 0.0, "states_at_fermi_level_with_spin_orbit_per_eV_per_atom": 0.15, "dimensions_of_bonding": 3, "is_polar": false, "nearest_neighbours_Å": {"Ag–Te": 2.79, "Sn–Te": 2.8, "Te–Te": 2.8}, "neighbours": {"Ag": "4 Te (2 at 2.79, 1 at 2.86 and 1 at 2.94 Å) and 2 Ag at 2.80 Å [AgTe₄, with angles of 98, 104, 108 and 122°]", "Sn": "5 Te (1 at 2.80, 2 at 3.03 and 2 at 3.08 Å) [SnTe₅ square pyramid]", "Te1": "1 Te at 2.80 Å and 2 Sn at 3.03 Å", "Te2": "1 Ag at 2.86 Å, 2 Te at 3.02 Å and 2 Sn at 3.08 Å", "Te3": "3 Ag (2 at 2.79 and 1 at 2.94 Å) and 1 Sn at 2.80 Å"}, "lowest_mixture_of_other_formulas": [{"formula": "AgSnTe2", "space_group": "R-3m", "share_of_atoms": 0.8, "formation_energy_eV_per_atom": -0.208, "structure_is_by_analogy": true}, {"formula": "Te", "share_of_atoms": 0.2}], "energy_above_that_mixture_meV_per_atom": 93}, "notes_on_the_results": {"notes": ["DFT reaches this structure both by itself and after a learned potential has taken the relaxation's first steps. No distortion of lower symmetry was looked for, except any that an order of spins or orbitals brings, so the crystal may be unstable against one.", "Through its 4 Te, Ag shares edges with 2 Ag, and corners with 2 Ag (Ag–Te–Ag 104°) and 5 Sn. Through its 5 Te, Sn shares edges with 2 Sn, and corners with 5 Ag.", "No lower state came from starting with parallel spins.", "It has no gap, as the valence and conduction bands overlap, by at least 0.21 eV.", "With spin–orbit coupling it has no gap, as the valence and conduction bands overlap by at least 0.10 eV. Without it there is none, as they overlap by at least 0.21 eV. The two overlaps come from different k-points, so a change in them needn't all be the coupling's."], "on_the_method": {"known_error": "On compounds with a large volume per atom in our tests, it missed measured formation enthalpies by 0.06 eV per atom and volumes by 1.7% on average. Its competing phases and elements may have used any of our builds. Put on one zero, their energies agreed within 0.13 meV per atom in nine of ten, but about one magnetic run in fifty ended in another state."}}, "run_times": {"relaxation_and_ground_state": ["The learned potential PET-MAD, first guess at the structure, which DFT may not use (10 atoms): 16 s on 4 vCPUs (Intel Xeon).", "r²SCAN+rVV10 single point, 2 runs (10 atoms, spin-polarised): 21 s (30 k-points) and 22 s (36 k-points) on 4 vCPUs (Intel Xeon).", "r²SCAN+rVV10 single point, 5 runs (10 atoms): from 6 s (135 k-points, light settings) to 17 s (135 k-points, spin-polarised, light settings) on 16 vCPUs (Intel Xeon), summing to 65 s.", "r²SCAN+rVV10 relaxation, 4 runs (10 atoms): from 9 s (30 k-points, 9 steps) to 32 s (120 k-points, 8 steps) on 16 vCPUs, summing to 79 s.", "r²SCAN+rVV10 single point with band energies, 3 runs (10 atoms, 144 k-points): from 10 s (bands at 66 k-points) to 13 s (bands at 56 k-points) on 16 vCPUs (AMD EPYC), summing to 35 s.", "r²SCAN+rVV10 single point with density of states (10 atoms, 80 k-points, 640-point k-mesh for the density of states): 14 s on 16 vCPUs (Intel Xeon).", "r²SCAN+rVV10+SOC single point with density of states (10 atoms, 80 k-points, 640-point k-mesh for the density of states): 5.5 min on 16 vCPUs (Intel Xeon).", "r²SCAN+rVV10+SOC single point with band energies (10 atoms, 80 k-points, bands at 13 k-points): 10 s on 16 vCPUs (AMD EPYC).", "Together these used 2.4 vCPU-hours."]}}